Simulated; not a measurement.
{"formula": "DyPt3B", "space_group": "P4mm", "property": "Seebeck coefficient against doping and temperature", "of": {"carriers": "electrons"}, "method": {"name": "Boltzmann equation at a constant relaxation time, on HSE06's bands without spin–orbit coupling, as our own script fitted them to its levels and r²SCAN's", "program": "Our DFT code and BoltzTraP2 26.3.1", "known_error": "In our tests on five undoped semimetals at 300 K, it had the wrong sign in two, and missed the measured coefficients by 8 to 79 μV/K, while it gave another, Fe₂VAl, a false gap of about 1 eV. In later tests with our DFT code on ScAs and WSi₂, whose bands overlap by over 1 eV, it had the right signs, and missed their small coefficients by up to 7 μV/K. Our only test on a doped crystal whose bands overlap by over 0.1 eV in r²SCAN was Cu₃SbSe₄, which is really a semiconductor, and there it missed measured coefficients by up to 370 μV/K. Those tests were with spin–orbit coupling."}, "notes": ["Each mass is that of one parabolic band with as many electrons and the same conductivity or Seebeck coefficient. Those are of the electrons alone, and count the undoped crystal's own among them.", "The values without an axis are for grains of all orientations side by side.", "While one sign of carrier conducts, the coefficient depends on how the relaxation time changes with energy, and not on its length. The second set of values has scattering in proportion to the density of states, which in doped crystals missed measurements by more, nearly always falling short, and sometimes had the wrong sign. Among undoped semimetals it had the measured sign in CoSi, NbP, NbAs, TaAs and ScAs, but on r²SCAN's bands not in Fe₂VAl.", "Doping only moves the Fermi level in the static crystal's bands, which is crude at 10²¹ per cm³. Phonon drag and polarons are left out, and whether the crystal can be so doped or so heated isn't calculated.", "The remaining notes are on the crystal's structure and ground state.", "Dy is calculated as trivalent, with its 4f electrons held in the core, so their moment and levels are left out. Its PAW file is pslibrary's, regenerated with an added f projector that was set by agreement with VASP.", "The ground state's values with spin–orbit coupling are our DFT code's without it, plus the changes that VASP finds in r²SCAN, since our DFT code can't add it with our PAW files that hold 4f electrons in the core."], "caution": "Some of these results are doubtful; see the notes after them.", "values": {"net_doping_per_cm3": [1e+18, 1e+19, 1e+20, 1e+21], "seebeck_coefficient_microvolt_per_K": {"300 K": [2, 2, 2, -1], "600 K": [3, 2, 2, -2], "900 K": [3, 3, 2, -2]}, "seebeck_coefficient_with_scattering_by_density_of_states_microvolt_per_K": {"300 K": [5, 5, 4, -10], "600 K": [4, 4, 3, -5], "900 K": [3, 3, 2, -2]}, "seebeck_coefficient_by_axis_microvolt_per_K": {"a": {"300 K": [4, 4, 4, 0], "600 K": [6, 6, 6, 1], "900 K": [8, 8, 7, 2]}, "c": {"300 K": [-1, -1, -1, -3], "600 K": [-3, -3, -4, -6], "900 K": [-5, -5, -6, -9]}}, "conductivity_over_relaxation_time_1e18_per_ohm_m_s": {"300 K": [430, 430, 430, 420], "600 K": [430, 430, 430, 430], "900 K": [430, 430, 430, 430]}, "conductivity_over_relaxation_time_by_axis_1e18_per_ohm_m_s": {"a": {"300 K": [390, 390, 390, 380], "600 K": [400, 400, 390, 380], "900 K": [400, 400, 400, 390]}, "c": {"300 K": [500, 500, 500, 510], "600 K": [500, 500, 500, 510], "900 K": [500, 500, 500, 520]}}, "undoped_seebeck_coefficient_microvolt_per_K": {"300 K": 2, "600 K": 3, "900 K": 3}, "undoped_seebeck_coefficient_with_scattering_by_density_of_states_microvolt_per_K": {"300 K": 5, "600 K": 4, "900 K": 3}, "undoped_seebeck_coefficient_by_axis_microvolt_per_K": {"a": {"300 K": 4, "600 K": 6, "900 K": 8}, "c": {"300 K": -1, "600 K": -3, "900 K": -5}}, "undoped_conductivity_over_relaxation_time_1e18_per_ohm_m_s": {"300 K": 430, "600 K": 430, "900 K": 430}, "undoped_conductivity_over_relaxation_time_by_axis_1e18_per_ohm_m_s": {"a": {"300 K": 390, "600 K": 400, "900 K": 400}, "c": {"300 K": 500, "600 K": 500, "900 K": 500}}, "undoped_carriers_of_each_sign_per_cm3": {"300 K": 2.8e+21, "600 K": 2.8e+21, "900 K": 2.8e+21}, "fermi_level_above_the_conduction_band_bottom_eV": {"300 K": [1.16, 1.16, 1.17, 1.26], "600 K": [1.16, 1.16, 1.17, 1.26], "900 K": [1.16, 1.16, 1.17, 1.26]}, "conductivity_mass_in_electron_masses": {"300 K": [0.35, 0.35, 0.35, 0.38], "600 K": [0.35, 0.35, 0.35, 0.38], "900 K": [0.35, 0.35, 0.35, 0.38]}, "seebeck_mass_in_electron_masses": {"300 K": [0.5, 0.5, 0.49, 0.64], "600 K": [0.55, 0.55, 0.55, 0.64], "900 K": [0.56, 0.56, 0.57, 0.64]}, "highest_power_factor_over_relaxation_time_1e10_W_per_m_K2_s": {"300 K": 0.051, "600 K": 0.1, "900 K": 0.17}, "doping_at_that_power_factor_per_cm3": {"300 K": 1e+21, "600 K": 1e+21, "900 K": 1e+21}, "seebeck_coefficient_at_that_power_factor_microvolt_per_K": {"300 K": -1, "600 K": -2, "900 K": -2}, "overlap_of_these_bands_eV": 2.64}, "structure": {"cell": {"a": 3.952, "c": 5.041}, "sites": [["Dy", "1a", 0, 0, 0], ["Pt", "1b", 0.5, 0.5, 0.1229], ["Pt", "2c", 0.5, 0, 0.5233], ["B", "1b", 0.5, 0.5, 0.716]], "relaxed_in": "r²SCAN", "starting_structure": "a calculated one from the Open Quantum Materials Database"}, "ground_state": {"method": "r²SCAN", "program": "our DFT code", "energy_above_hull_meV_per_atom": 0, "magnetic_order_without_4f_moments": "none"}, "notes_on_the_results": {"notes": ["The bands are r²SCAN's, corrected by a fit to HSE06's own levels at 68 k-points. Near the edges the fit misses a point that is left out of it by about 7 meV, on average.", "The bands have an overlap of 2.64 eV, against an overlap of 2.19 eV in r²SCAN. A narrow gap or an overlap can change much with the method, and these results with it. The 4f electrons of Dy are held in the core. That leaves out their moments, which would scatter the carriers, and their levels, which may lie in the gap and trap them.", "Within 0.3 eV of their bottom, the conduction bands have minima at R (2 valleys). Valleys with a barrier of under 15 meV between them count as one.", "These bands leave out spin–orbit coupling, which our DFT code can't give with the PAW files that we made to hold 4f in the core. It would change the coefficient wherever it splits or moves a band's edge. In VASP's r²SCAN, the bands have an overlap of 2.10 eV with it, and an overlap of 2.20 eV without.", "BoltzTraP2 interpolated the bands from 809 k-points that symmetry leaves distinct, and misses further points in and around the overlap by about 4 meV.", "If the real crystal has a gap, even HSE06 may leave it too narrow or closed, since the structure was relaxed without one, which can move the bonds that set it.", "The undoped crystal's own electrons and holes change the coefficient by 10 μV/K or more up to 10²¹ per cm³ at 300 K, up to 10²¹ at 600 K and up to 10²¹ at 900 K, and the second set's often at heavier doping and lower temperature too. Those values, of which some even have their sign reversed, hang on the overlap, and on giving electrons and holes the same relaxation time.", "The undoped values hang on the overlap, and the coefficient above all on the assumption that electrons and holes have the same relaxation time.", "The highest power factor is sought among the dopings of 10¹⁷ to 10²¹ per cm³ that give the coefficient the carriers' own sign, and leave the Fermi level within 0.5 eV of the overlap. At 300, 600 and 900 K it is still rising at one of those limits. At 300, 600 and 900 K its coefficient is under 100 μV/K in size, so the carriers' own conduction of heat would leave a poor thermoelectric."]}, "run_times": {"this_property": ["Our DFT code, r²SCAN single point with band energies, 8 runs (5 atoms, 640 k-points): from 9 s (bands at 8 k-points) to 22 s (bands at 271 k-points) on 4 vCPUs (AMD EPYC), summing to 2.0 min.", "Gaussian-process model of a hybrid's correction to the bands, 3 runs: 2 s each on 4 vCPUs (AMD EPYC), summing to 6 s.", "Our DFT code, HSE06 single point with band energies, 2 runs (5 atoms, 108 k-points, light settings): 1.7 min (bands at 20 k-points) and 2.6 min (bands at 28 k-points) on 16 vCPUs (AMD EPYC).", "BoltzTraP2, band interpolation and Boltzmann transport (5 atoms, 11 bands, 809 irreducible k-points): 56 s on 4 vCPUs (AMD EPYC).", "BoltzTraP2, band interpolation and search for valleys (5 atoms, 11 bands, 809 irreducible k-points): 47 s on 4 vCPUs (AMD EPYC).", "Together these used 83 vCPU-minutes."]}}